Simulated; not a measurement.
{"formula": "TiH2", "space_group": "Fm-3m", "property": "relaxed structure and ground state", "method": {"name": "PBEsol", "program": "VASP 6.6.1", "in_general": "The crystal is relaxed with density functional theory in VASP, a plane-wave PAW code, using PBEsol, a GGA functional, with spin. DFT starts from a learned potential's guess (PET-MAD or PET-OMat) where that lies near the starting structure, and from the starting structure too where the guess goes far. A few collinear magnetic orders are tried wherever a moment survives, and the relaxation keeps the starting symmetry unless such an order lowers it. All this is at 0 K, for perfectly ordered crystals, without zero-point energy, spin–orbit coupling, a Hubbard U or long-range dispersion forces. VASP gives the energies, forces and stresses, and our own optimiser moves the atoms and the cell, with the stress corrected for the finite cutoff."}, "structure": {"cell": {"a": 4.375}, "sites": [["Ti", "4a", 0, 0, 0], ["H", "8c", 0.25, 0.25, 0.25]], "relaxed_in": "PBEsol", "starting_structure": "a calculated one from the Materials Project", "before_relaxation": {"space_group": "Fm-3m", "cell": {"a": 4.409}, "sites": [["Ti", "4a", 0, 0, 0], ["H", "8c", 0.25, 0.25, 0.25]]}}, "values": {"volume_Å3_per_atom": 6.98, "density_g_per_cm3": 3.96, "formation_energy_eV_per_atom": -0.592, "band_gap_eV": 0.0, "magnetic_order": "none"}, "measured": ["Measured at an unlisted temperature, in space group I4/mmm: a = 3.193 Å and c = 4.267 Å (Yakel, Acta Crystallographica 11, 46, 1958; COD 2310984). That crystal had deuterium in place of hydrogen. The relaxed volume is 3.8% smaller. The relaxed crystal is more symmetric than the measured one: its cell's shape differs by strains of up to 3.8%."], "notes_on_the_results": {"notes": ["Relaxed TiH₂: space group Fm-3m, 3 atoms in the primitive cell, 6.98 Å³ per atom, 3.96 g/cm³", "Neighbours: Ti has 8 H at 1.89 Å and 12 Ti at 3.09 Å [TiH₈ cube]. H has 4 Ti at 1.89 Å.", "Formation energy: −0.592 eV per atom, from ω-Ti (space group P6/mmm; PBEsol puts this form 14 meV per atom lower than hcp Ti) and H₂ molecules.", "Magnetism: no moments. No lower state came from starting with parallel spins. The first, coarse run had moments, which died in the relaxation.", "Band gap (PBEsol): none, so it is a metal. The density of states at the Fermi level, averaged over about 0.1 eV, is 0.67 per eV per atom."]}, "run_times": {"this_calculation": ["The learned potential PET-MAD, first guess at the structure, which DFT may not use (3 atoms): 11 s on 4 vCPUs (AMD EPYC).", "VASP, PBEsol single point, 3 runs (3 atoms, light settings): from 8 s (10×10×10 k-mesh) to 12 s (6×6×6 k-mesh, spin-polarised) on 16 vCPUs (AMD EPYC), summing to 30 s.", "The learned potential PET-OMat, finite-difference Hessian to precondition DFT's relaxation, 3 runs (3 atoms): 9 s each on 4 vCPUs (AMD EPYC), summing to 27 s.", "VASP, PBEsol relaxation, 3 runs (3 atoms, 3 steps): from 21 s (17×17×17 k-mesh) to 37 s (10×10×10 k-mesh, spin-polarised) on 16 vCPUs (AMD EPYC), summing to 83 s.", "VASP, PBEsol single point with band energies (3 atoms, 13×13×13 k-mesh, bands at 177 k-points): 11 s on 16 vCPUs (AMD EPYC).", "Together these used 36 vCPU-minutes."]}}